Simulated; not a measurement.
{"formula": "Ba3(BO3)P", "space_group": "P6_3/mmc", "property": "point defect", "of": {"defect": "F on O's site"}, "method": {"name": "HSE06 supercell at one k-point, with the atoms held where r²SCAN left them after a search in PBEsol, and corrected for its size", "program": "VASP 6.6.1, with our DFT code for the band gap and the permittivities, and pydefect 0.10.1 for the correction", "known_error": "Twenty donors' levels were 0.13 eV from measured ones on average, but the eight deeper than 0.1 eV were 0.3 off and the worst 1.2."}, "notes": ["Charges from +1 to −1 were calculated, in a supercell of 48 atoms whose images lie 9.6 Å apart. There, at one mean-value k-point, away from Γ, VASP relaxed ten defect structures with PBEsol, and then, with r²SCAN, the best at each charge that the defect held. A relaxation stops, often at its first step in the second functional, once it is predicted to gain under 4 meV more in the first or 8 meV in the second, and that gain is counted. One that runs out of steps may have up to 50 meV left. The size correction (after Kumagai and Oba) uses a static permittivity of 14.5 to 15.4 by axis.", "Only the nearest neighbours are listed, so longer bonds may be left out.", "The remaining notes are on the crystal's structure and ground state.", "The gap in r²SCAN is typically 20 to 30% too narrow, by our tests."], "values": {"host_band_gap_eV": 2.27, "stable_charges": [1, -1], "transition_levels": [{"charges": "+1/-1", "above_valence_band_eV": 2.01, "below_conduction_band_eV": 0.26}]}, "structure": {"cell": {"a": 5.515, "c": 13.615}, "sites": [["Ba", "2b", 0, 0, 0.25], ["Ba", "4f", "1/3", "2/3", 0.5989], ["B", "2c", "1/3", "2/3", 0.25], ["P", "2a", 0, 0, 0], ["O", "6h", 0.4785, 0.957, 0.25]], "relaxed_in": "r²SCAN", "starting_structure": "a measured one from the Crystallography Open Database"}, "ground_state": {"method": "r²SCAN", "program": "our DFT code", "energy_above_hull_meV_per_atom": 0, "magnetic_order": "none"}, "notes_on_the_results": {"notes": ["VASP then ran HSE06 on two of the defect's structures and on the perfect cell, with the atoms held. Those are the states that were stable in r²SCAN or might become so, and the hybrid hasn't tested any other charge. The valence-band top is the perfect cell's highest level, moved by r²SCAN's step from its k-point to the true top, and the gap of 2.3 eV is HSE06's by our DFT code.", "As the Fermi level rises through the gap, the defect's charge goes from +1 to −1. (+1/−1) lies 2.01 eV above the valence-band top and 0.26 eV below the conduction-band bottom. It takes more than one electron at once (negative U), and there the charge 0 lies 0.20 eV higher by a hydrogen-like estimate.", "Counting from the valence-band top, the study from r²SCAN's energies, in the same gap, has (+1/−1) at 1.92 eV.", "At a charge of +1, it has 1 B at 1.49 Å, where O had 1 B at 1.39 Å. At a charge of −1, it has 1 B at 2.40 Å, 4 Ba at 2.48 to 2.74 Å and 4 O at 2.79 to 2.83 Å, where O had 1 B at 1.39 Å, 2 O at 2.40 Å and 3 Ba at 2.73 to 2.76 Å, and lies 0.5 Å off the site, and one B atom has moved 0.8 Å away from the defect's site."]}, "run_times": {"this_property": ["Our DFT code, r²SCAN single point (16 atoms, 32 k-points): 7 s on 4 vCPUs (AMD EPYC).", "Our DFT code, HSE06 single point with band energies (16 atoms, 32 k-points, bands at 1 k-point): 40 s on 16 vCPUs (AMD EPYC).", "Our DFT code, r²SCAN single point with band energies (16 atoms, 81 k-points, bands at 4 k-points): 11 s on 4 vCPUs (AMD EPYC).", "Our DFT code, r²SCAN DFPT Γ-point phonons, permittivity and Born charges with their ground state (16 atoms, 50 k-points, further k-points of its own for the field's response): 51 s on 16 vCPUs (AMD EPYC).", "pydefect, finite-size charge corrections, 11 runs: 2 s each on 4 vCPUs, summing to 22 s.", "Its runs, timed or not, include those on the perfect crystal, and the semilocal search for the defect's structures."]}}